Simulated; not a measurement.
{"formula": "Y3Ga5ZrO14", "space_group": "P321", "property": "relaxed structure and formation energy", "method": {"name": "r²SCAN", "program": "dft", "known_error": "On oxides and halides in our tests, it missed measured formation enthalpies by 0.07 eV per atom and volumes by 1% on average. Its competing phases and elements may have used any of our builds. Put on one zero, their energies agreed within 0.13 meV per atom in nine of ten, but about one magnetic run in fifty ended in another state."}, "notes": ["A learned potential took the relaxation's first steps, and DFT finished it. No distortion of lower symmetry was looked for, except any that an order of spins or orbitals brings, so the crystal may be unstable against one.", "The hull is built from a list of measured and predicted phases of these elements, in the same method. Most of those were relaxed by a learned potential and then loosely by DFT, which in a few left the potential's cell as it was.", "In our tests the cohesive energies of 22 transition metals missed by 0.4 eV per atom on average, and a compound carries its elements' errors in proportion.", "A label such as Ga1 counts that element's sites, in the structure's order.", "Our list of phases has no other structure of this formula, so none was compared.", "The gap in r²SCAN is typically 20 to 30% too narrow, by our tests."], "structure": {"cell": {"a": 8.015, "c": 5.097}, "sites": [["Y", "3e", 0.4256, 0, 0], ["Ga", "2d", "1/3", "2/3", 0.4641], ["Ga", "3f", 0.7533, 0, 0.5], ["Zr", "1a", 0, 0, 0], ["O", "2d", "1/3", "2/3", 0.8182], ["O", "6g", 0.072, 0.2333, 0.7507], ["O", "6g", 0.1338, 0.6718, 0.2873]], "relaxed_in": "r²SCAN", "before_relaxation": {"source": "a guess, made by putting other elements into another crystal's structure, and relaxing or resizing it with learned potentials", "space_group": "P321", "cell": {"a": 8.038, "c": 5.081}, "sites": [["Y", "3e", 0.4243, 0, 0], ["Ga", "2d", "1/3", "2/3", 0.4639], ["Ga", "3f", 0.7526, 0, 0.5], ["Zr", "1a", 0, 0, 0], ["O", "2d", "1/3", "2/3", 0.8189], ["O", "6g", 0.073, 0.2335, 0.7509], ["O", "6g", 0.134, 0.6717, 0.2871]]}}, "values": {"formation_energy_eV_per_atom": -2.86, "energy_above_hull_meV_per_atom": 80, "cohesive_energy_eV_per_atom": 5.99, "band_gap_eV": 4.46, "gap_is_direct": false, "least_direct_gap_eV": 4.48, "density_g_per_cm3": 5.45, "volume_Å3_per_atom": 12.33, "magnetic_order": "none", "dimensions_of_bonding": 3, "is_polar": false, "nearest_neighbours_Å": {"Ga–O": 1.8, "Zr–O": 2.09, "Y–O": 2.25}, "neighbours": {"Y": "8 O (4 at 2.25 to 2.28, 2 at 2.56 and 2 at 2.90 Å)", "Ga1": "4 O (1 at 1.80 and 3 at 1.85 Å) [GaO₄ tetrahedron, angles 98 to 119°]", "Ga2": "6 O (4 at 1.86 and 2 at 2.62 Å)", "Zr": "6 O at 2.09 Å", "O1": "1 Ga at 1.80 Å and 3 Y at 2.56 Å", "O2": "2 Ga at 1.86 and 2.62 Å, 1 Zr at 2.09 Å and 1 Y at 2.28 Å", "O3": "2 Ga at 1.85 and 1.86 Å (112° apart) and 2 Y at 2.25 and 2.90 Å"}, "shortest_distances_of_other_pairs_Å": {"Ga–Ga": 3.08, "Ga–Zr": 3.23, "Y–Ga": 3.36, "Y–Zr": 3.41}, "lowest_mixture_of_other_formulas": [{"formula": "Y3Ga5O12", "space_group": "Ia-3d", "share_of_atoms": 0.87, "formation_energy_eV_per_atom": -2.82, "structure_is_from": "the Materials Project"}, {"formula": "ZrO2", "space_group": "P2_1/c", "share_of_atoms": 0.13, "formation_energy_eV_per_atom": -3.742, "structure_is_from": "the Materials Project"}], "energy_above_that_mixture_meV_per_atom": 80}, "notes_on_the_results": {"notes": ["Through its 8 O, Y shares edges with 4 Y, 4 Ga and 1 Zr, and corners with 6 Ga. Through its 4 O, Ga1 shares edges with 3 Y, and corners with 3 Y and 3 Ga (Ga–O–Ga 112°). Through its 6 O, Ga2 shares edges with 2 Y, 2 Ga and 2 Zr, and corners with 4 Y and 2 Ga (Ga–O–Ga 112°). Through its 6 O, Zr shares edges with 3 Y and 6 Ga.", "The formation energy is relative to hcp Y (ferromagnetic in r²SCAN, unlike the real metal; the moments lower that metal by about 40 meV per Y atom), α-Ga, ω-Zr (lower in r²SCAN than its usual form) and O₂ molecules.", "The relaxed crystal is itself among the listed phases, one built by analogy with a form of La₃Ga₅ZrO₁₄.", "No moments survive from a start with parallel spins.", "The band gap is indirect, from a point near k = (0.2, 0.2, 0) to Γ. The least direct gap lies at Γ. Here k is in the reciprocal axes of the conventional cell."]}, "run_times": {"relaxation_and_ground_state": ["The learned potential PET-MAD, first guess at the structure, which DFT may not use (23 atoms): 12 s on 4 vCPUs (AMD EPYC).", "r²SCAN single point, 2 runs (23 atoms): 22 s (36 k-points, spin-polarised) and 27 s (180 k-points) on 4 vCPUs (AMD EPYC).", "r²SCAN relaxation (23 atoms, 36 k-points, 4 steps): 19 s on 4 vCPUs (AMD EPYC).", "r²SCAN single point with band energies (23 atoms, 36 k-points, bands at 58 k-points): 13 s on 16 vCPUs (AMD EPYC).", "r²SCAN single point with band energies (23 atoms, 36 k-points, bands at 15 k-points): 19 s on 4 vCPUs (AMD EPYC).", "Together these used 10 vCPU-minutes."]}}